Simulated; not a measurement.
{"material": "amorphous Al₅₃Hf₄₇ oxide", "family": "amorphous high-κ oxides", "design": {"base": "Al", "second": "Hf", "second_percent": 47, "third": null, "third_percent": 0, "fourth": null, "fourth_percent": 0, "nitrogen": 0}, "nominal_atomic_percent": {"Al": 19.38, "Hf": 17.18, "O": 63.44}, "method": "One cell of this glass, which learned potentials quenched from the melt and DFT then relaxed. One cell's values scatter about the glass's. Springs kept the hot anions from pairing. So fast a quench leaves more disorder than a real glass has, and the composition may really crystallise or unmix. VASP then calculated the cells in r²SCAN+rVV10 at one k-point, without spin. A cell counts as relaxed if no force is over 0.15 eV/Å. A learned potential proposes how the ions follow a strain or a field, and directions in which it slides are pinned. That can leave one cell's modulus a fifth too high. The moduli are Voigt's averages, an upper bound. Neighbours are counted within 1.32 times the cation's usual distance to its three nearest anions, and their means are over the cations. The mean bond length averages each kind of bond's median. The formation energy is from the elements' crystals and molecules, whose runs had their own cutoff and k-meshes, with no correction. The electrons' responses are plain r²SCAN's. The spectrum is of independent electrons on a finer mesh, with the empty bands raised by HSE06's shift. Tauc's line is fitted where α is 30,000 to 200,000 per cm, and no gap is given where it ends well below the cells' lowest transitions. The index is at 633 nm, from ε∞ in a finite field, with that spectrum's dispersion.", "check_against_measurements": {"summary": "Against measurements on dense films and bulk glasses of oxides and oxynitrides, this method's mean error, and its root-mean-square error in a change, were: density 1% low and 5% (45 cases); Young's modulus 18% low and 21% (29 cases); index 1% high and 3% (34 cases); dielectric constant κ 3% low and 37% (76 cases); Tauc gap 13% low and 23% (31 cases, and 1 with no value). Over amorphous materials of all sorts, they were 1% high and 2% for 50 bond lengths, and 1% high and 13% for 53 coordination numbers. No formation energy or thermal conductivity was compared.", "properties": {"density": {"bar": "met", "least_change_taken_as_resolved": "12%"}, "Young's modulus": {"bar": "missed, with an error in a change of 21% (23% among films), against a bar of 11% and 64% for predicting no change", "least_change_taken_as_resolved": "26%"}, "refractive index": {"bar": "missed, with an error in a change of 4.1% among films, against a bar of 3.5% and 19% for predicting no change", "least_change_taken_as_resolved": "7%"}, "dielectric constant κ": {"bar": "missed, with an error in a change of 37% (45% among films), against a bar of 15% and 90% for predicting no change", "least_change_taken_as_resolved": "57%"}, "Tauc gap": {"bar": "missed, with an error in a change of 23%, against a bar of 9% and 39% for predicting no change", "least_change_taken_as_resolved": "26%"}, "mean bond length": {"bar": "missed, with an error in a change of 2.7% among films, against a bar of 2% and 22% for predicting no change", "least_change_taken_as_resolved": "4%"}, "mean coordination number": {"bar": "missed, with an error in a change of 13% (15% among films), against a bar of 10% and 69% for predicting no change", "least_change_taken_as_resolved": "17%"}}}, "atoms_in_the_cell": {"Al": 20, "Hf": 17, "O": 64}, "density_g_per_cm3": 6.918, "youngs_modulus_gpa": 156.335, "mean_coordination": 5.649, "mean_bond_length_angstrom": 1.996, "formation_energy_ev_per_atom": -3.494, "static_dielectric_constant": 13.638, "refractive_index": 1.932, "tauc_gap_ev": 5.859, "bulk_modulus_gpa": 152.956, "shear_modulus_gpa": 58.788, "electronic_dielectric_constant": 3.649, "hse06_gap_between_levels_at_gamma_ev": 5.768, "failures": [], "structure_from_the_learned_potential": {"cubic_cell_side_angstrom": 10.359, "positions_angstrom": {"Al": [[3.544, 1.274, 2.498], [7.2, 3.447, 4.337], [9.449, 2.699, 6.816], [2.898, 0.059, 8.075], [2.873, 7.176, 8.21], [9.785, 7.353, 6.048], [6.136, 9.354, 5.346], [9.05, 9.372, 4.466], [9.132, 10.229, 7.769], [5.124, 1.96, 9.844], [8.034, 5.05, 6.238], [0.382, 4.022, 9.436], [1.076, 5.178, 6.466], [6.449, 4.602, 1.56], [2.898, 3.088, 7.861], [2.001, 8.594, 6.097], [9.621, 1.695, 2.807], [5.379, 6.554, 6.461], [3.283, 8.644, 0.485], [5.21, 9.407, 2.535]], "Hf": [[1.043, 4.699, 3.689], [8.967, 9.329, 0.851], [8.318, 2.097, 9.86], [6.339, 7.484, 0.624], [8.812, 7.05, 9.013], [5.938, 9.506, 8.34], [4.035, 3.749, 4.987], [5.449, 4.783, 8.798], [8.558, 6.645, 3.092], [1.191, 1.016, 10.315], [3.321, 3.86, 1.187], [1.215, 1.45, 5.295], [3.836, 6.963, 3.508], [1.238, 9.314, 3.163], [0.983, 6.54, 0.657], [6.649, 1.715, 2.082], [6.089, 1.985, 6.928]], "O": [[4.811, 5.852, 4.916], [6.53, 5.37, 7.006], [6.062, 3.651, 2.948], [2.397, 1.992, 1.184], [1.493, 7.0, 7.02], [9.315, 3.28, 8.428], [5.394, 0.182, 6.419], [6.746, 6.163, 2.289], [8.112, 2.261, 3.501], [10.275, 2.632, 0.163], [9.284, 8.493, 7.45], [0.307, 3.47, 5.833], [3.354, 8.693, 7.443], [5.286, 0.731, 3.168], [2.319, 0.578, 3.749], [1.958, 10.341, 6.489], [1.579, 4.346, 8.003], [7.612, 10.135, 4.97], [4.803, 2.296, 1.19], [9.98, 5.595, 9.739], [4.924, 8.557, 9.787], [9.485, 8.611, 2.83], [6.81, 9.189, 1.739], [3.879, 3.374, 9.461], [7.536, 8.739, 9.496], [5.77, 2.691, 5.116], [2.604, 8.142, 4.468], [3.39, 3.024, 3.252], [2.396, 9.802, 9.695], [6.566, 1.005, 0.054], [2.403, 4.975, 5.244], [7.964, 5.055, 4.465], [8.409, 7.63, 4.88], [4.245, 6.156, 7.798], [0.498, 10.25, 1.48], [10.277, 8.097, 10.09], [8.594, 1.0, 1.478], [4.575, 3.539, 7.162], [3.693, 9.972, 1.69], [9.911, 1.03, 6.653], [8.394, 7.297, 0.99], [7.506, 0.674, 7.909], [10.28, 5.801, 2.375], [10.118, 0.442, 3.979], [0.146, 5.967, 5.026], [2.626, 7.117, 9.919], [2.036, 1.659, 8.501], [6.433, 2.949, 8.822], [0.328, 8.727, 5.203], [0.495, 2.855, 3.273], [9.581, 0.315, 9.458], [5.054, 5.051, 0.545], [1.944, 7.978, 1.834], [2.785, 2.486, 6.013], [9.22, 5.966, 7.155], [7.546, 3.434, 0.848], [1.684, 4.598, 0.313], [6.928, 6.135, 9.461], [4.567, 7.689, 1.762], [4.594, 0.81, 8.576], [2.731, 5.437, 2.595], [5.254, 8.502, 4.084], [7.882, 3.206, 6.2], [6.088, 8.146, 6.75]]}}, "structure_relaxed_by_dft": {"cubic_cell_side_angstrom": 10.334, "positions_angstrom": {"Al": [[3.531, 1.264, 2.495], [7.192, 3.421, 4.328], [9.431, 2.698, 6.785], [2.889, 0.062, 8.048], [2.866, 7.16, 8.196], [9.76, 7.346, 6.034], [6.116, 9.329, 5.344], [9.017, 9.355, 4.458], [9.121, 10.209, 7.739], [5.109, 1.964, 9.816], [8.021, 5.038, 6.22], [0.38, 4.007, 9.413], [1.068, 5.191, 6.454], [6.429, 4.588, 1.568], [2.89, 3.089, 7.827], [1.999, 8.586, 6.088], [9.619, 1.67, 2.762], [5.373, 6.543, 6.445], [3.269, 8.612, 0.488], [5.196, 9.38, 2.533]], "Hf": [[1.035, 4.669, 3.703], [8.943, 9.302, 0.845], [8.282, 2.084, 9.82], [6.321, 7.46, 0.625], [8.792, 7.031, 8.995], [5.928, 9.499, 8.342], [4.046, 3.758, 4.964], [5.433, 4.778, 8.778], [8.542, 6.627, 3.086], [1.181, 1.007, 10.279], [3.31, 3.847, 1.192], [1.211, 1.471, 5.26], [3.819, 6.945, 3.495], [1.23, 9.285, 3.169], [0.972, 6.507, 0.668], [6.634, 1.7, 2.07], [6.067, 1.977, 6.912]], "O": [[4.809, 5.841, 4.903], [6.52, 5.355, 6.991], [6.042, 3.644, 2.957], [2.404, 1.972, 1.162], [1.483, 6.994, 7.01], [9.295, 3.265, 8.401], [5.37, 0.174, 6.416], [6.719, 6.15, 2.294], [8.112, 2.259, 3.461], [10.24, 2.623, 0.17], [9.26, 8.473, 7.433], [0.298, 3.489, 5.791], [3.351, 8.674, 7.429], [5.261, 0.73, 3.168], [2.312, 0.576, 3.736], [1.961, 10.329, 6.463], [1.568, 4.339, 7.976], [7.587, 10.128, 4.973], [4.805, 2.303, 1.186], [9.949, 5.572, 9.715], [4.904, 8.539, 9.769], [9.459, 8.584, 2.823], [6.797, 9.163, 1.746], [3.867, 3.371, 9.431], [7.522, 8.715, 9.482], [5.759, 2.666, 5.102], [2.596, 8.122, 4.465], [3.374, 3.009, 3.243], [2.386, 9.769, 9.668], [6.537, 0.977, 0.035], [2.403, 4.98, 5.238], [7.959, 5.035, 4.448], [8.375, 7.622, 4.874], [4.233, 6.143, 7.773], [0.489, 10.253, 1.495], [10.257, 8.076, 10.072], [8.562, 0.991, 1.447], [4.565, 3.542, 7.132], [3.683, 9.938, 1.691], [9.901, 1.035, 6.628], [8.381, 7.262, 0.986], [7.504, 0.691, 7.894], [10.253, 5.764, 2.375], [10.084, 0.435, 3.966], [0.148, 5.982, 5.003], [2.62, 7.087, 9.904], [2.028, 1.662, 8.475], [6.413, 2.945, 8.8], [0.325, 8.714, 5.192], [0.52, 2.815, 3.272], [9.563, 0.306, 9.428], [5.04, 5.041, 0.549], [1.935, 7.949, 1.837], [2.777, 2.497, 5.99], [9.217, 5.943, 7.137], [7.505, 3.412, 0.841], [1.668, 4.571, 0.312], [6.912, 6.119, 9.442], [4.553, 7.664, 1.754], [4.575, 0.818, 8.552], [2.719, 5.415, 2.59], [5.234, 8.475, 4.083], [7.861, 3.194, 6.179], [6.089, 8.128, 6.75]]}}, "run_times": ["melt and quench on the learned potential PET-MAD-S 1.6 (with VASP's single points, to correct its pressure), 4 runs (101 to 104 atoms): 5,736 to 6,115 s each on 4 vCPUs (AMD EPYC, Intel Xeon).", "r²SCAN+rVV10 relaxation in VASP, 6 runs (96 to 104 atoms): 186 to 464 s each on 16 vCPUs (AMD EPYC, Intel Xeon).", "r²SCAN response to a field in VASP, 4 runs (101 to 104 atoms): 757 to 1,587 s each on 16 vCPUs (AMD EPYC, Intel Xeon).", "r²SCAN+rVV10 force constants in VASP, 4 runs (101 to 104 atoms): 486 to 679 s each on 16 vCPUs (AMD EPYC, Intel Xeon).", "r²SCAN+rVV10 elastic constants in VASP, 6 runs (96 to 104 atoms): 682 to 1,216 s each on 16 vCPUs (AMD EPYC, Intel Xeon).", "HSE06 levels in VASP, 4 runs (101 to 104 atoms): 131 to 141 s each on 16 vCPUs (AMD EPYC).", "r²SCAN optical spectrum in VASP, 4 runs (101 to 104 atoms): 570 to 991 s each on 16 vCPUs (AMD EPYC).", "melt and quench on the learned potential PET-MAD-S 1.6, 2 runs (96 to 104 atoms): 3,591 to 3,910 s each on 4 vCPUs (Intel Xeon)."]}